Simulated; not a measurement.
{"formula": "MgGeO3", "space_group": "C2/c", "property": "point defect", "of": {"defect": "Cl on O's site", "site": ["O", "8f", 0.1172, 0.2566, 0.1182]}, "method": {"name": "HSE06 supercell at one k-point, with the atoms held where r²SCAN left them after a search in PBEsol, and corrected for its size", "program": "VASP 6.6.1, with our DFT code for the band gap and the permittivities, and pydefect 0.10.1 for the correction", "known_error": "Twenty donors' levels were 0.13 eV from measured ones on average, but the eight deeper than 0.1 eV were 0.3 off and the worst 1.2."}, "notes": ["Only the nearest neighbours are listed, so longer bonds may be left out.", "The remaining notes are on the crystal's structure and ground state.", "The gap in r²SCAN is typically 20 to 30% too narrow, by our tests."], "caution": "Some of these results are doubtful; see the notes after them.", "structure": {"cell": {"a": 9.604, "b": 8.931, "c": 5.163, "beta": 100.84}, "sites": [["Mg", "4e", 0, 0.0926, 0.25], ["Mg", "4e", 0, 0.7305, 0.25], ["Ge", "8f", 0.1997, 0.4052, 0.29], ["O", "8f", 0.116, 0.0904, 0.6309], ["O", "8f", 0.1172, 0.2566, 0.1182], ["O", "8f", 0.1389, 0.4302, 0.5981]], "relaxed_in": "r²SCAN", "starting_structure": "a measured one from the Crystallography Open Database"}, "values": {"host_band_gap_eV": 4.59, "stable_charges": null, "transition_levels": [{"charges": "+1/-1", "above_valence_band_eV": null, "below_conduction_band_eV": null}]}, "ground_state": {"method": "r²SCAN", "program": "our DFT code", "energy_above_hull_meV_per_atom": 0, "magnetic_order": "none"}, "notes_on_the_results": {"notes": ["Charges from +1 to −1 were calculated, in a supercell of 80 atoms whose images lie 10.0 Å apart. There, at one mean-value k-point, away from Γ, VASP relaxed eleven defect structures with PBEsol, and then, with r²SCAN, the best at each charge that the defect held. A relaxation stops, often at its first step in the second functional, once it is predicted to gain under 4 meV more in the first or 8 meV in the second, and that gain is counted. One that runs out of steps may have up to 50 meV left. The size correction (after Kumagai and Oba) uses a static permittivity of 7.5 to 9.0 by axis. Of three sites it is on the one that is lowest at a charge of +1, by 0.48 and 0.56 eV in PBEsol. Its other charges were started only there, and on another site its levels may differ.", "VASP then ran HSE06 on four of the defect's structures and on the perfect cell, with the atoms held. Those are the states that were stable in r²SCAN or might become so, and the hybrid hasn't tested any other charge. The valence-band top is the perfect cell's highest level, moved by r²SCAN's step from its k-point to the true top, and the gap of 4.6 eV is HSE06's by our DFT code.", "As the Fermi level rises through the gap, the defect's charge seems to go from +1 to −1. (+1/−1) isn't settled: at a charge of 0, the study in r²SCAN, with self-interaction taken out, traps its electron, and the hybrid binds it less than that study does, and by under 0.6 eV if at all, on a structure from that study. Whatever that state's energy, the charges +1 and −1 cross 4.06 eV above the valence-band top and 0.53 eV below the conduction-band bottom, so the donor level is at least that deep. The charge of −1 may not be stable at all, since the state at a charge of 0 may lie lower.", "Counting from the valence-band top, the study from r²SCAN's energies, in the same gap, has (+1/0) at 3.52 eV; (0/−1) unsettled at 4.47 eV. That study's energy at a charge of 0 isn't plain r²SCAN's, whose self-interaction tends to spread a carrier. The trapped electron's energy is taken from its orbital, as calculated in the same structure without that carrier. Not all of that study's levels are settled.", "At a charge of +1, it has 1 Ge at 2.14 Å and 2 Mg at 2.41 Å, where O had 1 Ge at 1.71 Å and 2 Mg at 2.03 Å, and lies 0.3 Å off the site. At a charge of −1, it has 2 Mg at 2.36 to 2.41 Å, 1 Ge at 2.40 Å and 1 O at 2.88 Å, where O had 1 Ge at 1.71 Å, 2 Mg at 2.03 Å and 1 O at 2.98 Å, and lies 0.3 Å off the site, and one Ge atom has moved 0.9 Å away from the defect's site.", "With self-interaction taken out, the study in r²SCAN traps an electron 1.07 eV from the conduction-band bottom, at a charge of 0. Methods can differ by half an eV or more on such a carrier, even on one structure.", "These further numbers aren't settled. A state at a charge of 0 isn't counted, since a carrier is bound less than in r²SCAN with its self-interaction taken out. If it is counted, then by HSE06's own states, at +1, 0 and −1, the metastable (+1/0) lies 0.47 eV below the conduction-band bottom.", "HSE06 often makes so wide a gap too narrow, by a few tenths of an eV or, in the widest, by over 2 eV, so levels may lie further from one edge or both than is given, and one just inside the true gap may be missed."]}, "run_times": {"this_property": ["Our DFT code, r²SCAN single point (20 atoms, 48 k-points): 9 s on 4 vCPUs (AMD EPYC).", "Our DFT code, HSE06 single point with band energies (20 atoms, 30 k-points, bands at 1 k-point): 48 s on 16 vCPUs (AMD EPYC).", "Our DFT code, r²SCAN single point with band energies (20 atoms, 90 k-points, bands at 4 k-points): 15 s on 4 vCPUs (AMD EPYC).", "Our DFT code, r²SCAN DFPT Γ-point phonons, permittivity and Born charges with their ground state (20 atoms, 48 k-points, further k-points of its own for the field's response): 42 s on 16 vCPUs (AMD EPYC).", "pydefect, finite-size charge corrections, 15 runs: 2 to 3 s each on 4 vCPUs, summing to 33 s.", "Its runs, timed or not, include those on the perfect crystal, and the semilocal search for the defect's structures."]}}